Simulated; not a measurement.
{"formula": "BaCa(SO4)2", "space_group": "P-3m1", "property": "Bader charges", "method": {"name": "r²SCAN, with Bader's analysis of the density", "program": "our DFT code", "known_error": "In our tests on over 100 crystals, our DFT code's and VASP's mean charges of an element differed by 0.01 e in the median, and by about 0.3 e at most, in perchlorates, where our DFT code's match a calculation with all the electrons."}, "notes": ["A Bader charge is not an oxidation state: in a salt it's usually smaller, and in an alloy it also counts how the atoms share the space.", "Our own script averages the atoms' charges, and gives any maximum of the density on a bond between two like atoms of a non-metal or metalloid to those atoms.", "The remaining notes are on the crystal's structure and ground state.", "The gap in r²SCAN is typically 20 to 30% too narrow, by our tests."], "values": {"mean_charges_e": {"Ba": 1.72, "Ca": 1.7, "S": 4.11, "O": -1.45}, "mean_basin_volumes_Å3": {"Ba": 24.3, "Ca": 12.3, "S": 3.5, "O": 17.1}}, "structure": {"cell": {"a": 5.333, "c": 7.754}, "sites": [["Ba", "1a", 0, 0, 0], ["Ca", "1b", 0, 0, 0.5], ["S", "2d", "1/3", "2/3", 0.2331], ["O", "2d", "1/3", "2/3", 0.0427], ["O", "6i", 0.1823, 0.8177, 0.2961]], "relaxed_in": "r²SCAN", "starting_structure": "a calculated one from the Alexandria database"}, "ground_state": {"method": "r²SCAN", "program": "our DFT code", "energy_above_hull_meV_per_atom": 37, "magnetic_order": "none"}, "notes_on_the_results": {"notes": ["The basins leave out 5% of the cell, where the density is under 0.001 electrons per bohr³."]}, "run_times": {"this_property": ["Our DFT code, r²SCAN single point with Bader charges (12 atoms, 240 k-points): 16 s on 4 vCPUs (AMD EPYC)."]}}